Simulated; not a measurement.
{"formula": "GdY3(PO4)4", "space_group": "Cm", "property": "band gap", "method": {"name": "HSE06, without phonons or spin–orbit coupling", "program": "dft", "known_error": "In our tests on 19 crystals other than halides to which it gave over 6 eV, HSE06 missed the measured gap, mostly an edge of absorption, by 0.65 eV on average, and was usually too narrow."}, "notes": ["Whether the gap is direct is left open, since the calculated cell is nearly 2 copies of a smaller one, whose bands it folds together.", "HSE06 with spin–orbit coupling isn't set up here for magnets.", "The remaining notes are on the crystal's structure and ground state.", "r²SCAN can choose the wrong magnetic order, or give one to a crystal that really has none."], "caution": "The crystal's structure or ground state is in some doubt; see the notes after the results.", "structure": {"cell": {"a": 9.192, "b": 6.925, "c": 9.192, "beta": 97.77}, "sites": [["Gd", "2a", -0.0001, 0, 0], ["Y", "2a", 0.1247, 0, 0.6245], ["Y", "2a", 0.4999, 0, 0.5002], ["Y", "2a", 0.6251, 0, 0.1257], ["P", "2a", 0.2513, 0, 0.2512], ["P", "2a", 0.3756, 0, 0.8737], ["P", "2a", 0.7485, 0, 0.749], ["P", "2a", 0.8742, 0, 0.3764], ["O", "2a", 0.2091, 0, 0.8808], ["O", "2a", 0.2433, 0, 0.4176], ["O", "2a", 0.383, 0, 0.7073], ["O", "2a", 0.4179, 0, 0.2433], ["O", "2a", 0.7077, 0, 0.3839], ["O", "2a", 0.7399, 0, 0.9154], ["O", "2a", 0.8813, 0, 0.2098], ["O", "2a", 0.9148, 0, 0.7402], ["O", "4b", 0.1692, 0.3255, 0.6698], ["O", "4b", 0.1726, 0.1751, 0.1724], ["O", "4b", 0.4548, 0.1733, 0.9541], ["O", "4b", 0.4542, 0.3258, 0.4552]], "relaxed_in": "r²SCAN", "starting_structure": "a guess, made by putting other elements into another crystal's structure, and relaxing or resizing it with learned potentials"}, "values": {"band_gap_eV": 7.82, "gap_type": null, "least_direct_gap_eV": null, "band_gap_with_spin_orbit_eV": null}, "ground_state": {"method": "r²SCAN", "program": "dft", "energy_above_hull_meV_per_atom": 1, "band_gap_eV": 5.2, "magnetic_order": "ferromagnetic", "kind_of_order_is_decided_in_this_method": false}, "notes_on_the_results": {"notes": ["The remaining notes are on the crystal's structure and ground state.", "The magnetic order is undecided, since the lowest states are too close to rank with confidence."]}, "run_times": {"this_property": ["HSE06 single point with band energies (24 atoms, 18 k-points, bands at 5 k-points, spin-polarised): 58 s on 16 vCPUs (Intel Xeon)."]}}